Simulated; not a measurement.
{"formula": "Y3PO3", "space_group": "C2/m", "property": "barrier to an ion's migration", "of": {"ion": "Y", "charge": 3, "mechanism": "vacancy", "path": "the easiest"}, "method": {"name": "HSE06 in a supercell, on paths from nudged elastic bands in the learned potential PET-MAD", "program": "The DFT code, with UPET 0.3.1 and ASE 3.30 for the paths", "known_error": "In our tests on 21 barriers of charged defects in insulators, nearly all of them vacancies, HSE06 missed the measured one by 0.16 eV on average and was too low in 17, where r²SCAN missed by 0.13 eV; none of those had a charge of over 2, for which supercells err more."}, "notes": ["The barrier is the least energy, above the lowest form of one isolated vacancy, at which the hops that were found join into an endless path. The energy to make the vacancy, its binding to other defects, and zero-point motion are left out.", "The supercell has 70 atoms and repeats every 11.2 Å, with the crystal's lattice held. The vacancy is made by removing Y³⁺, against a uniform background charge, so no polaron goes with it. A real vacancy may take a lower charge than that. The lattice is r²SCAN's, and HSE06's own could give another barrier. The potential has no notion of charge, so its own energies may be those of another charge.", "The potential's own figures come from structures that the learned potential PET-MAD relaxed and DFT didn't. The potential was trained on r²SCAN, and has no notion of charge.", "HSE06 samples the supercell's whole zone with one special k-point.", "Within one search, any second potential only recalculates the energies, with no atom moved, and its figures aren't given here.", "An element's sites are numbered in the order in which the structure lists them.", "The search follows a limited number of forms and hops, and can miss a lower path.", "Fixed settings of the search for hops, unless a run says otherwise: BFGS relaxes the defect's forms to 0.015 eV/Å or for 150 steps, whichever comes first. Each hop is first relaxed halfway along, in up to 5 of the roomiest ways past the atoms in between. Only hops that may bear on a barrier, and a few more, get a band, by one of those ways. Another way gets one only if its middle lies below that band's top, so a lower way can be missed. A band starts with 5 to 9 images between its ends, and has springs of 1 eV/Å² and the improved tangent. FIRE moves it to 0.3 eV/Å or for 25 steps, and then, with its top image climbing and looser limits for the others, to 0.04 eV/Å or for 80 steps. A band that passes a resting place is split there. A top image that hasn't settled is then moved on its own, by BFGS. A hop is given up if its ends relax to other places, if over 0.12 eV/Å is left on its top image, or if an atom jumps over 2.2 Å between images. In a larger cell BFGS relaxes each form and saddle to 0.01 eV/Å or for 110 steps, with a saddle kept from moving along its unstable mode, or along its band if none is found. It counts as lost there if its fastest atom's distance to one of its 4 nearest neighbours changes by over 0.3 Å. Any band still running 120 minutes into the search is stopped, and so is any relaxation at 180 minutes.", "Fixed settings of the denser bands in PET-MAD: up to 12 hops that still have no saddle, and may decide the easiest path or the barrier that was asked for, get such bands from two starts, and keep the lower. Those have 7 to 35 images between their ends, whatever number the run has set, and springs of 5 eV/Å². FIRE moves them whole for up to 250 steps, and only then do their top images climb, by BFGS. They are given up 220 minutes into the search, and in this potential the search's other two limits on time are 180 minutes longer than usual.", "Fixed settings of DFT's correction of a hop: it takes up to 10 quasi-Newton steps, which start from the potential's force constants and move no atom over 0.2 Å. They end once the next is predicted to change the energy by under 0.02 eV, or 0.06 after the last that is allowed, and that change is added. A saddle whose first forces reach 0.15 eV/Å (rms) is also tested by a step off it, if any step is left. HSE06 takes its own such steps after the semilocal functional's, from that one's geometry and force constants wherever it has settled the cell.", "The remaining notes are on the crystal's structure and ground state.", "The gap in r²SCAN is typically 20 to 30% too narrow, by our tests."], "caution": "Some of these results are doubtful; see the notes after them.", "values": {"barrier_eV": 1.51, "path_crosses_the_crystal": "along b", "hops_calculated_in_DFT": [{"between": "Y2 and Y2", "length_Å": 3.7, "direction": "along b", "saddle_above_the_lowest_form_eV": 1.51}], "neighbours_of_the_moving_ion": {"at_the_limiting_saddle": "2 O at 2.06 to 2.10 Å, 1 more O at 2.56 Å and 1 P at 2.69 Å", "nearest_other_atom_there": "O at 3.18 Å", "nearest_O_there_had_they_not_moved": "1.92 to 1.98 Å", "nearest_O_when_it_is_on_its_lattice_site": "4 at 2.17 to 2.37 Å"}, "by_the_learned_potential_alone": {"barrier_without_size_correction_eV": null, "energies_along_the_limiting_hop_without_size_correction_eV": [0.0, 0.03, 0.15, 0.32, 0.49, 0.73, 1.03, 1.28, 1.45, 1.52, 1.5, 1.46, 1.43, 1.37, 1.35, 1.34, 1.34, 1.37, 1.42, 1.45, 1.48, 1.5, 1.44, 1.28, 1.04, 0.75, 0.51, 0.33, 0.15, 0.04, 0.0], "limiting_hop_bows_by_Å": 0.8}}, "structure": {"cell": {"a": 12.798, "b": 3.699, "c": 11.544, "beta": 118.67}, "sites": [["Y", "4i", 0.1129, 0, 0.4425], ["Y", "4i", 0.1256, 0, 0.8896], ["Y", "4i", 0.3299, 0, 0.785], ["P", "4i", 0.3815, 0, 0.316], ["O", "4i", 0.0675, 0, 0.201], ["O", "4i", 0.3104, 0, 0.5883], ["O", "4i", 0.3357, 0, 0.9853]], "relaxed_in": "r²SCAN", "starting_structure": "a guess, made by putting other elements into a known structure and scaling its cell"}, "ground_state": {"method": "r²SCAN", "program": "dft", "energy_above_hull_meV_per_atom": 99, "magnetic_order": "none"}, "notes_on_the_results": {"notes": ["As the potential relaxes it in this supercell, without DFT, the vacancy is lowest at Y2. It is 0.80 eV higher at Y3 and 1.15 eV higher at Y1.", "The barrier isn't corrected for the strain between the defect and its periodic copies, which is often worth 0.1 eV. The potential's correction, from a cell of 280 atoms (18.2 Å), wasn't applied, since its energies shift there against each other by up to 0.32 eV, which is more than strain would explain, so the cell's size may matter more than usual. With the larger cell's energies, the potential's own barrier would go from 1.52 to 1.20 eV. No elastic band was run there, and its forms and saddles were only relaxed again, so one of them may have turned into another. By a sum over point charges, the charge's interaction with its copies makes the barrier too high by about 1.3 eV divided by the static permittivity, which wasn't calculated.", "In the potential, and before any correction for the cell's size, the limiting hop has a resting place on the way, 0.18 eV below the saddle.", "For comparison, r²SCAN by the DFT code puts the limiting saddle 1.47 eV above the same form of the vacancy, in the same supercell, where HSE06 has 1.51.", "On the vacancy as r²SCAN had relaxed it, HSE06 found forces of 0.10 eV/Å (rms), and took 1 step, which moved atoms by up to 0.05 Å. On the saddle as r²SCAN had relaxed it, HSE06 found forces of 0.09 eV/Å (rms), and took 1 step, which moved atoms by up to 0.12 Å.", "Of 19 candidate hops, the potential has a finished band for 13. The search dropped 5 of the 19 beforehand, for lying over about 5 eV halfway or for sliding to another resting place. With no correction for the cell's size, it has the limiting hop's top at 1.52 eV. The lowest hops that this calculation left to the potential are one from Y3 to Y1, of 3.56 Å, with its top at 2.35 eV; one from Y2 to Y3, of 3.36 Å along [2 0 −1], at 2.42 eV; one from Y2 to Y2, of 4.97 Å along [1 0 −1], at 2.58 eV. Those with no finished band include one from Y3 to Y3, of 4.78 Å in the ac plane, whose roughly relaxed middle lies at 2.60 eV.", "The potential's own barrier has no value, since the top of a hop that may decide the barrier changes from 1.52 to 1.20 eV between supercells of 70 and 280 atoms. Taken as they stand, its energies give 1.52 eV in this supercell."]}, "run_times": {"this_property": ["HSE06 single point, 5 runs: from 5 s (14 atoms, 30 k-points) to 71 s (69 atoms, 1 k-point, charged cell) on 16 vCPUs, summing to 2.9 min.", "r²SCAN single point, 10 runs: from 6 s (14 atoms, 30 k-points) to 28 s (69 atoms, 1 k-point, charged cell) on 4 vCPUs (Intel Xeon), summing to 3.3 min.", "The learned potential PET-MAD, relaxations and nudged elastic bands for a vacancy's hops, then single points of the smaller cell in PET-OMat (69 atoms, at least 13 paths, minima and saddles relaxed again with 279 atoms): 89 min on 16 vCPUs (AMD EPYC).", "The learned potential PET-MAD, finite-difference Hessian to precondition DFT's steps, 2 runs (69 atoms): 48 to 51 s each on 4 vCPUs (Intel Xeon).", "Together these used 25 vCPU-hours."]}}